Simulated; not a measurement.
{"formula": "CuAgAuZn3", "space_group": "P2_1/m", "property": "Mössbauer parameters", "of": {"nucleus": "197Au"}, "method": {"name": "r²SCAN", "program": "dft", "known_error": "Those of linear gold(I) were 11 to 38% too small, and those of square-planar gold(III) up to 1.9 mm/s off, most of all where the measured one is near zero."}, "notes": ["Spin–orbit coupling is left out, which can move the gradients at and beside Au. In our tests it moved some heavy elements' by next to nothing, and Bi's in Bi₂Se₃ by over half.", "Where the asymmetry is near 1, the signs and Vzz's axis say little."], "caution": "The crystal's structure or ground state is in some doubt; see the notes after the results.", "structure": {"cell": {"a": 7.94, "b": 2.85, "c": 8.263, "beta": 106.8}, "sites": [["Cu", "2e", 0.1352, 0.25, 0.2789], ["Ag", "2e", 0.1169, 0.25, 0.6234], ["Au", "2e", 0.6235, 0.25, 0.1355], ["Zn", "2e", 0.1133, 0.25, 0.9497], ["Zn", "2e", 0.635, 0.25, 0.796], ["Zn", "2e", 0.6373, 0.25, 0.4791]], "relaxed_in": "r²SCAN", "starting_structure": "a calculated one from the Alexandria database"}, "values": {"sites": {"Au": {"isomer_shift_mm_per_s": null, "quadrupole_splitting_mm_per_s": 1.04, "Vzz_1e21_V_per_m2": 8.76, "asymmetry": 0.85, "Vzz_axis": "at 40° to its shortest bond (to Zn)"}}}, "ground_state": {"method": "r²SCAN", "program": "dft", "energy_above_hull_meV_per_atom": 109, "magnetic_order": "none"}, "notes_on_the_results": {"notes": ["The parameters are for atoms at rest. Velocities are for the γ ray of 77.3 keV. The splitting has the sign of eQVzz, for the ground level's tabulated quadrupole moment Q of +547 mb (Stone, IAEA, INDC(NDS)-0833, 2021).", "At Au the isomer shift comes out as +1.25 mm/s.", "At Au, a coarser mesh of k-points changes the quadrupole splitting by 0.06 mm/s.", "By Löwdin's projections in the DFT code, Au's d orbitals hold 9.78 electrons, and dxy + dx²−y² − (dxz + dyz)/2 − dz² is +0.01, with z along the axis of Vzz. These counts move charge from anions to cations, so they compare only between sites with like neighbours, and to about 0.03 electron. A positive imbalance makes Vzz more positive, but uneven p orbitals, which aren't counted, often outweigh it.", "The isomer shift is against a source in Pt, from the density at the nucleus by a straight line that is fitted to the measured shifts of 12 sites. It misses those by nearly a fifth of their range, so the shift isn't given as a value.", "The remaining notes are on the crystal's structure and ground state.", "Started from a learned potential's guess instead, DFT relaxes the crystal into another form, with space group P2_1/m and 14.60 Å³ per atom, which is 68 meV per atom lower, and which the energy above the hull doesn't count."]}, "run_times": {"this_property": ["r²SCAN single point with electric field gradients (12 atoms, 1,056 k-points): 46 s on 16 vCPUs (Intel Xeon).", "r²SCAN single point with electric field gradients on a coarser k-mesh as a check (12 atoms, 480 k-points): 91 s on 4 vCPUs (Intel Xeon).", "r²SCAN single point (12 atoms, 480 k-points): 13 s on 16 vCPUs (AMD EPYC).", "Together these used 22 vCPU-minutes."]}}